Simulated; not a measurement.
{"formula": "FrZn2F6", "space_group": "P-31m", "property": "optical response and colour of a metal", "method": {"name": "r²SCAN", "program": "dft", "known_error": "In our tests on 21 metals, its reflectance near 633 nm missed the measured one by 4 percentage points in the median, but by 19 to 28 in copper, TiN and AuAl₂, and in an earlier test by 38 in VN."}, "notes": ["The spectrum is that of independent particles, without local fields or spin–orbit coupling. The free electrons' damping isn't calculated, but taken as 0.1 eV. The transitions between bands are smeared by 0.1 eV, and their lifetimes, which would smooth peaks and dips, are left out.", "A reflectance is a flat surface's at normal incidence, and the colour is that of its mirror reflection in daylight. They and ε are means over polarisations. The film is free-standing and has that mean ε, and the sunlight is AM1.5G. The sphere is far smaller than the wavelength, and a value for a range is a mean over photon energy. The dip is the lowest clear local minimum from 390 to 750 nm, and its place is only rough.", "These are the figures of the magnetic order that is given, and can change much with that order. The plasma energy and colour can be far off if the moments are false.", "The lowest plasmon is taken as the first energy at which ε₁ rises through zero with an ε₂ under 2, or under 5 if that zero is sharp. The strongest peak of energy loss can lie far higher.", "The remaining notes are on the crystal's structure and ground state.", "Nearly all the compounds of Fr from which the hull is built are copies of like elements' compounds, so a missing competing phase is likelier than usual.", "Without a U, r²SCAN can turn an insulating oxide or halide with moments into a metal.", "r²SCAN can give a metal moments that are too large, or that the real one lacks, and can choose the wrong order."], "caution": "The crystal's structure or ground state is in some doubt; see the notes after the results.", "values": {"unscreened_plasma_energy_of_free_electrons_eV": 0.34, "least_unscreened_plasma_energy_over_polarisations_eV": 0.18, "polarisation_of_plasmon_and_onset": "across c", "lowest_plasmon_eV": 0.75, "interband_onset_eV": null, "width_of_clear_window_above_plasmon_eV": 0.22, "reflectance_percent": {"450 nm": 2, "550 nm": 15, "633 nm": 12, "650 nm": 11}, "permittivity_at_633_nm": {"ε1": 1.9, "ε2": 1.4}, "dip_in_reflectance": {"wavelength_nm": 650, "reflectance_percent": 11}, "interband_ε2": {"0.5 eV": 4.9, "0.75 eV": 0.1, "1 eV": 1.1, "1.25 eV": 3.4, "1.5 eV": 3.1, "2 eV": 1.6, "3 eV": 0.15, "5 eV": 0.03}, "colour_CIELAB": {"L*": 43, "a*": -8, "b*": 43, "C*": 44}, "sunlight_absorbed_by_an_opaque_piece_percent": 85, "daylight_through_a_10_nm_film_percent": 84, "width_of_hyperbolic_range_eV": 0.2, "absorption_of_a_small_sphere_in_water_um2_per_um3": {"400 to 700 nm": 11, "700 to 1350 nm": 10}, "mean_interband_ε2_from_800_to_2500_nm": 2.1}, "structure": {"cell": {"a": 5.318, "c": 6.684}, "sites": [["Fr", "1a", 0, 0, 0], ["Zn", "2d", "1/3", "2/3", 0.5], ["F", "6k", 0.3956, 0, 0.3329]], "relaxed_in": "r²SCAN", "starting_structure": "a guess, made by putting other elements into another crystal's structure, with its cell estimated from like compounds, by learned potentials and a fit to DFT's volumes"}, "ground_state": {"method": "r²SCAN", "program": "dft", "energy_above_hull_meV_per_atom": 21, "magnetic_order": "ferromagnetic", "kind_of_order_is_decided_in_this_method": false}, "notes_on_the_results": {"notes": ["The free electrons' plasma energy is 0.34 eV (0.4 across c and 0.2 along c). The plasmon is given for light polarised across c, where the crystal conducts best. With the transitions between bands, the lowest plasmon lies at 0.75 eV, where that polarisation's ε₁ rises through zero and ε₂, with the free electrons' part, is 0.18. By axis, the lowest plasmons are: 0.75 eV across c and 2.39 eV along c.", "Up to 8 eV, the mean ε₂ of the transitions between bands has local peaks of 3.6 at 1.4 eV and 2.0 at 2.2 eV. For light polarised across c, the ε₂ of the transitions between bands is already over 1 at 0.3 eV, the lowest energy that is looked at, so no onset is given. But it falls under 1 higher up. Counting only energies below 5 eV, it stays there longest from 2.28 eV, and that stretch ends at 10.83 eV. It stays under 1 from the plasmon up to 0.97 eV, which is a clear window of 0.22 eV.", "Between 0.5 and 5 eV, a small sphere of it in water absorbs with its most prominent peak at 0.64 eV, where its cross-section for each volume is 28 μm² per μm³ and ε is −2.9 + 1.3i for the polarisation that absorbs most. The sphere's plasmon needs ε₁ near −3.5 and a small ε₂.", "From 0.53 eV to 0.73 eV the crystal is hyperbolic: ε₁ is negative for one polarisation and positive for another, and in both larger in size than ε₂. The loss matters least at 0.68 eV, where ε is −1.7 + 0.65i across c and 2.9 + 0.08i along c. Its lower end is set by the negative ε₁, and just beyond it ε is −5.9 + 6.0i across c. Its upper end is set by the negative ε₁, and just beyond it ε is −0.18 + 0.22i across c.", "The remaining notes are on the crystal's structure and ground state.", "The magnetic order is undecided, since the lowest states are too close to rank with confidence.", "The Zn ions lie on a symmetry axis and, by a rough count from the net moment, may have their d level partly filled. Uniform strains that split it led to no clearly lower state, but no run started from a Jahn–Teller distortion that alternates from ion to ion. So r²SCAN could have missed a gap that needs such a distortion, or an order of the orbitals or charges."]}, "run_times": {"this_property": ["r²SCAN single point with independent-particle optics (9 atoms, 648 k-points, 49 empty bands, k·p interpolation between the k-points, spin-polarised): 3.3 min on 16 vCPUs (Intel Xeon)."]}}